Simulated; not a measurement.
{"formula": "C8H20F4O4Te", "space_group": "P2_1", "property": "orbital make-up of the electronic states", "method": {"name": "r²SCAN+rVV10, with Löwdin's projections of the states", "program": "our DFT code", "known_error": "In our tests on 61 crystals, our DFT code and VASP agreed within 0.05 eV on a centre and 1 point on a share nine times in ten, but another choice of orbitals often changes a share by 10 to 60% of itself, and typically moves a centre by 0.1 eV, or by 0.3 for an early metal's d and 0.7 for a metal's p."}, "notes": ["Our DFT code projects the states on free atoms' orbitals, made orthogonal by Löwdin's method, and our own script averages over energy, so counts and shares are approximate.", "A shell's centre is the mean energy of the middle 80% of its filled states, over all its element's atoms, and its marks are the means around their 10% and 90% points. Its count includes its share of the bonds, so a formally empty shell has one too.", "Energies are from the valence-band top, and states are counted down to −12 eV, or −17 for Te 5s. A shell may have gaps between its marks, so its centre is a mean and needn't be a level. Weight in a distant band can pull a mark far out, and the centre too.", "The shares of the highest filled and the lowest empty state are means over any states that are degenerate with them. Those within 0.3 eV can differ, since a flatter band nearby can outweigh that state.", "The rest of the states lies in shells that aren't named, such as most elements' outer s, or in no orbital, as between the atoms.", "These states are calculated without spin–orbit coupling, which would split Te 5p.", "The remaining notes are on the crystal's structure and ground state.", "In a crystal of molecules, the gap in r²SCAN+rVV10 was typically 35 to 45% narrower than by G₀W₀ in our tests.", "With spin–orbit coupling a gap in r²SCAN+rVV10 is usually too narrow, so it needn't be nearer the real one than the gap without."], "caution": "Some of these results are doubtful; see the notes after them.", "values": {"filled_shells": {"C 2p": {"electrons_per_atom": 2.9, "centre_eV": -4.7, "lower_mark_eV": -7.7, "upper_mark_eV": -2.2}, "H 1s": {"electrons_per_atom": 0.8, "centre_eV": -5.1, "lower_mark_eV": -10.9, "upper_mark_eV": -1.1}, "O 2p": {"electrons_per_atom": 4.5, "centre_eV": -3.41, "lower_mark_eV": -8.3, "upper_mark_eV": -0.2}, "Te 5s": {"electrons_per_atom": 1.6, "centre_eV": -8.35, "lower_mark_eV": -11.1, "upper_mark_eV": -1.0}, "Te 5p": {"electrons_per_atom": 1.5, "centre_eV": -5.24, "lower_mark_eV": -6.6, "upper_mark_eV": -1.8}, "F 2p": {"electrons_per_atom": 5.6, "centre_eV": -3.75, "lower_mark_eV": -6.2, "upper_mark_eV": -2.3}}, "shares_within_0.3_eV_of_the_valence_band_top_percent": {"O 2p": 66, "H 1s": 19, "C 2p": 8, "F 2p": 3, "Te 5s": 2, "Te 5p": 1, "the rest": 2}, "shares_within_0.3_eV_of_the_conduction_band_bottom_percent": {"Te 5p": 64, "F 2p": 16, "C 2p": 4, "O 2p": 3, "H 1s": 1, "the rest": 11}, "shares_of_the_highest_filled_state_percent": {"O 2p": 65, "H 1s": 16, "C 2p": 7, "F 2p": 6, "Te 5s": 3, "Te 5p": 1, "the rest": 2}, "shares_of_the_lowest_empty_state_percent": {"Te 5p": 61, "F 2p": 15, "C 2p": 6, "O 2p": 3, "H 1s": 1, "the rest": 13}}, "structure": {"cell": {"a": 7.398, "b": 12.133, "c": 7.892, "beta": 110.62}, "sites": [["C", "2a", -0.002, 0, 0.457], ["C", "2a", 0.1988, 0.0982, 0.7138], ["C", "2a", 0.2262, 0.1177, 0.909], ["C", "2a", 0.2738, 0.4624, 0.0211], ["C", "2a", 0.3079, 0.0233, 0.189], ["C", "2a", 0.271, 0.7209, 0.4012], ["C", "2a", 0.3423, 0.4015, 0.3199], ["C", "2a", 0.4309, 0.3084, 0.4463], ["H", "2a", -0.0391, 0.0777, 0.3829], ["H", "2a", 0.1266, 0.4453, 0.5833], ["H", "2a", 0.0914, 0.1469, 0.9223], ["H", "2a", 0.1171, 0.4573, 0.9877], ["H", "2a", 0.1597, 0.1752, 0.6367], ["H", "2a", 0.1163, 0.9592, 0.4287], ["H", "2a", 0.117, 0.7358, 0.3622], ["H", "2a", 0.1869, 0.0676, 0.2072], ["H", "2a", 0.1888, 0.4079, 0.2991], ["H", "2a", 0.324, 0.5452, 0.0712], ["H", "2a", 0.3121, 0.7206, 0.281], ["H", "2a", 0.3391, 0.1792, 0.9672], ["H", "2a", 0.3111, 0.4458, 0.9021], ["H", "2a", 0.3332, 0.0674, 0.7002], ["H", "2a", 0.4425, 0.0673, 0.2604], ["H", "2a", 0.3667, 0.2298, 0.3859], ["H", "2a", 0.3057, 0.6415, 0.4712], ["H", "2a", 0.3153, 0.9399, 0.2416], ["H", "2a", 0.4053, 0.3193, 0.5741], ["H", "2a", 0.4126, 0.4798, 0.3772], ["O", "2a", 0.049, 0.0189, 0.6463], ["O", "2a", 0.2797, 0.0151, 1.0021], ["O", "2a", 0.3677, 0.3809, 0.1524], ["O", "2a", 0.3666, 0.8084, 0.5193], ["Te", "2a", 0.2587, 0.8257, 0.8298], ["F", "2a", 0.0279, 0.7772, 0.6257], ["F", "2a", 0.085, 0.7986, 0.953], ["F", "2a", 0.3241, 0.6754, 0.8197], ["F", "2a", 0.4436, 0.8062, 0.0779]], "relaxed_in": "r²SCAN+rVV10", "starting_structure": "a measured one from the Crystallography Open Database"}, "ground_state": {"method": "r²SCAN+rVV10", "program": "our DFT code", "energy_above_hull_meV_per_atom": 208, "magnetic_order": "none"}, "notes_on_the_results": {"notes": ["What a shell has below the lowest energy that is counted, as in the 2s bands of N, O and F, is left out, so its count can be short. That limit may run through a band here, so the marks and centres of H 1s may depend on it.", "The remaining notes are on the crystal's structure and ground state.", "The crystal's relaxation moved far from the starting structure.", "Its volume ends 8% smaller than in the measured structure from which it began. The calculation leaves out thermal and zero-point expansion."]}, "run_times": {"this_property": ["Our DFT code, r²SCAN+rVV10 single point with density of states (74 atoms, 48 k-points, 320-point k-mesh for the density of states): 3.0 min on 16 vCPUs (AMD EPYC)."]}}